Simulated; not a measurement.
{"material": "amorphous SiO₂/largely crystalline HfO₂ with an oxide layer of 50% P and 50% Yb, at 3.6×10¹⁴ cations/cm²", "family": "thinner and thicker dipole layers between amorphous silica and largely crystalline hafnia", "design": {"dopant": "P", "codopant": "Yb", "share": 50, "cations": 4}, "added_cations_1e14_per_cm2": {"P": 1.81, "Yb": 1.81}, "method": "Learned potentials made this structure. NEP89 quenched the two films, and PET-MAD relaxed them, and then, with every mass set to 25 u, melted the middle of the stack at 5000 K, held it at 3200 K for 4.5 ps, cooled it to 1400 K in 9 ps and then to 100 K, and relaxed it. r²SCAN in VASP at 420 eV (PAW, Γ point, dipole correction) then relaxed it for up to 12 steps, towards 0.12 eV/Å. Atoms tagged 0 stayed where the potentials put them, and those tagged 2 moved as one body. A threshold shift is the vacuum step of a blank, which is the same stack with a layer of HfO₂, less this stack's. The learned potential is poor for open 4f shells, so it melted Lu in place of Yb, and only the DFT relaxation tells the two apart. There Yb is trivalent, with its 4f electrons held in the core, so their levels are left out of the gap. In trials with P alone, at eight cations a cell, no chain of bonds joined the silica to the hafnia in 3 of 16 cells. The shift of such a cell is that of two separate faces with the oxide between them, and not of a bonded gate stack. Our DFT code has no PAW file of Eu, Gd or Yb with 4f in the core, so VASP calculated these cells. The undoped ones are our DFT code's. The blank's layer has as many cations as this one. What HSE06 adds to the blank is taken from a blank with eight. No cell was tested for whether bonds still join the silica to the hafnia.", "check_against_measurements": "At this dose the method failed its check. With La, Al and Y, mean shifts from the blank were 0.165 V off, where predicting no shift gives 0.166, though the three came out in the measured order. From the stack with no layer, which wasn't the check's zero, they were 0.05 V off. The measured values were interpolated or scaled from other doses, and the other elements and quantities are unchecked at this one. No measured shift was compared for P. No measured shift was compared for Yb.", "limits": "There is no silicon channel, gate metal or fixed charge, and the layer was put at the interface by hand. The potentials have no explicit long-range electrostatics. PET-MAD's energies favour large dipoles more than r²SCAN's do, so it probably exaggerates differences between layers. The slab's free faces can set its gap. The melt's height is fixed by an assumed volume for each oxide, which the added thickness mostly repeats.", "note": "This is one small glass. Its step scatters from glass to glass by 0.6 to 1.2 V, depending on the layer, so only the mean of many is a prediction. A state's shares are of its weight inside VASP's PAW spheres, and another division would give other shares.", "zero_of_the_shifts": "The blank only adds HfO₂ to HfO₂, which should shift nothing, yet its vacuum step lies 0.21 ± 0.05 V from that of the stack with no layer, for an unknown cause. So the zero of these shifts is unsure by about that much, and those from the blank were mostly more negative than the measured ones. This layer's mean shift is negative from the blank and positive from the stack with no layer, so the calculation doesn't show which way it moves a threshold.", "threshold_shift_of_all_cells_V": {"mean": -0.205, "standard_error": 0.078, "cells": 126, "mean_from_the_stack_with_no_layer": 0.014}, "r2SCAN": {"vacuum_step_hafnia_less_silica_eV": -0.225, "slab_gap_eV": 4.125, "highest_filled_state_shares": {"Si": 0.0, "O": 0.94, "Hf": 0.06, "Yb": 0.0, "P": 0.0}, "lowest_empty_state_shares": {"Si": 0.0, "O": 0.14, "Hf": 0.86, "Yb": 0.01, "P": 0.0}, "threshold_shift_V": -1.596, "largest_force_left_eV_per_angstrom": 0.082, "dopants": {"P": {"effective_coordination_number": 3.99, "oxygen_bond_angstrom": 1.534, "share_of_its_oxygens_on_Si": 0.0, "share_of_its_oxygens_on_Hf": 0.75}, "Yb": {"effective_coordination_number": 4.41, "oxygen_bond_angstrom": 2.183, "share_of_its_oxygens_on_Si": 0.1, "share_of_its_oxygens_on_Hf": 0.7}}, "Si_O_Si_bridges": 47, "oxygens_on_one_Si": 2, "O_O_bonds": 0}, "structure_from_the_learned_potentials": {"cell_angstrom": [10.5, 10.5, 28.0], "elements": "Si Si Si O O O O O Si O O O O O O O O O Si O Si O O O Si O O O O O Si O Si O O Si Si O Si Si Si O O O Si O O O Si O O Si O Si Si O O O O O O O O Si O O O Si Si O Si Si Hf O O Hf Hf O Hf O O O O O O Hf O Hf O Hf Hf O O Hf Hf O O O O Hf O O Hf O O O O Hf Hf Hf O Hf O O O O O Hf O O O O O Hf O Hf Hf O Hf O O O Hf O Hf O O O O O Hf O O O O O O Yb Yb O O O O P O P", "tags": "101000110010010110110100101010110101100011110110011011010001100101011000122122212221121222221212122211121121112211112121112121221111222221211121111111111111", "positions_angstrom": [[5.34, 7.991, 11.443], [5.356, 6.507, 5.801], [5.544, 1.588, 9.118], [4.18, 5.397, 5.64], [1.628, 4.806, 5.568], [1.114, 8.47, 7.735], [4.649, 2.369, 10.208], [4.913, 3.762, 12.329], [8.049, 5.33, 6.012], [6.78, 2.412, 8.465], [0.19, 1.495, 12.366], [6.089, 2.103, 5.949], [2.906, 4.525, 7.864], [2.941, 1.993, 12.277], [0.042, 10.028, 5.936], [8.899, 3.224, 11.569], [5.451, 6.418, 11.967], [6.75, 5.894, 5.207], [3.021, 5.576, 9.079], [6.539, 9.046, 11.82], [1.043, 8.726, 6.143], [5.34, 7.972, 9.807], [2.514, 9.02, 5.583], [9.442, 9.755, 8.269], [0.428, 1.797, 9.4], [4.476, 9.098, 7.487], [4.049, 8.552, 12.199], [7.927, 3.803, 6.521], [1.87, 10.005, 12.313], [8.487, 1.21, 6.718], [9.876, 4.208, 10.719], [1.685, 1.137, 10.191], [0.017, 8.71, 8.893], [0.202, 5.054, 11.85], [3.513, 2.834, 5.927], [1.681, 1.074, 11.821], [9.238, 1.634, 11.578], [0.571, 7.324, 5.482], [4.574, 1.642, 6.3], [4.758, 7.742, 8.321], [4.486, 2.271, 11.809], [9.55, 1.22, 10.046], [6.247, 0.354, 9.925], [5.383, 0.997, 12.284], [0.358, 5.767, 5.921], [0.444, 3.366, 9.801], [0.475, 9.156, 10.381], [5.62, 6.753, 7.383], [9.351, 6.058, 8.447], [1.734, 5.822, 10.029], [8.993, 5.025, 9.643], [4.083, 9.208, 5.906], [4.17, 5.098, 10.128], [1.54, 5.935, 11.629], [9.804, 0.37, 7.14], [9.662, 7.4, 9.236], [4.896, 7.964, 5.182], [0.142, 5.61, 7.542], [4.504, 1.344, 7.905], [7.979, 0.757, 12.033], [2.905, 5.432, 12.451], [0.369, 1.413, 7.845], [4.37, 0.25, 5.482], [4.417, 5.187, 11.73], [9.456, 5.36, 5.186], [1.339, 7.424, 12.169], [3.315, 7.041, 8.487], [0.646, 8.877, 11.976], [6.567, 0.139, 11.518], [8.207, 6.273, 7.333], [3.06, 4.377, 6.241], [7.349, 2.369, 6.929], [3.316, 9.286, 13.924], [9.876, 5.234, 22.762], [6.379, 8.041, 22.818], [8.342, 0.446, 17.66], [1.129, 9.192, 22.387], [9.878, 10.484, 22.763], [8.127, 3.941, 22.391], [7.47, 10.0, 14.61], [1.128, 7.722, 20.996], [1.126, 5.198, 20.804], [2.876, 5.234, 22.758], [4.396, 1.818, 17.011], [6.37, 10.45, 16.801], [2.878, 1.358, 21.288], [9.65, 0.704, 16.223], [8.13, 9.191, 22.391], [6.375, 2.791, 22.818], [6.377, 1.355, 21.293], [1.127, 3.942, 22.386], [8.125, 2.47, 21.005], [5.606, 4.044, 17.925], [2.878, 6.608, 21.288], [5.321, 10.041, 18.727], [4.636, 10.447, 20.805], [1.453, 1.662, 17.066], [2.879, 8.044, 22.813], [4.633, 5.198, 20.806], [4.628, 3.942, 22.388], [3.026, 4.161, 18.665], [2.802, 6.702, 19.091], [1.178, 0.374, 18.565], [8.128, 7.721, 21.002], [1.399, 3.507, 15.317], [8.568, 6.835, 14.85], [8.127, 5.195, 20.808], [2.547, 7.822, 17.187], [8.159, 7.456, 18.534], [2.858, 2.121, 15.683], [4.63, 7.722, 21.0], [9.875, 1.356, 21.291], [8.772, 8.881, 17.2], [10.489, 3.73, 18.081], [7.874, 2.393, 16.882], [6.313, 6.614, 19.138], [8.127, 10.446, 20.808], [6.108, 3.184, 16.127], [6.377, 5.232, 22.765], [3.999, 8.999, 17.788], [4.065, 6.284, 16.711], [1.414, 6.061, 16.86], [1.126, 10.447, 20.804], [10.174, 2.817, 16.408], [9.881, 8.043, 22.814], [4.365, 2.655, 18.781], [4.631, 9.192, 22.389], [1.125, 2.471, 20.997], [1.045, 5.253, 18.652], [1.181, 9.157, 17.705], [6.083, 1.405, 19.151], [9.954, 6.606, 19.151], [6.379, 6.605, 21.292], [4.628, 2.472, 20.999], [9.877, 6.607, 21.29], [6.378, 10.482, 22.767], [2.879, 10.484, 22.757], [5.053, 9.631, 14.831], [2.876, 2.794, 22.812], [2.587, 7.861, 15.073], [4.6, 5.741, 18.509], [2.989, 1.161, 19.231], [9.878, 2.793, 22.815], [6.971, 9.143, 18.928], [4.13, 3.727, 15.286], [5.979, 1.51, 14.888], [9.388, 4.528, 15.545], [9.168, 8.913, 15.02], [2.714, 5.331, 15.259], [10.045, 9.076, 13.082], [8.073, 6.03, 17.129], [6.96, 4.816, 15.277], [2.711, 0.524, 14.597], [6.211, 0.039, 15.252], [9.806, 0.952, 19.021], [8.272, 5.577, 15.666]]}, "structure_after_r2SCAN": {"cell_angstrom": [10.5, 10.5, 28.0], "elements": "Si Si Si O O O O O Si O O O O O O O O O Si O Si O O O Si O O O O O Si O Si O O Si Si O Si Si Si O O O Si O O O Si O O Si O Si Si O O O O O O O O Si O O O Si Si O Si Si Hf O O Hf Hf O Hf O O O O O O Hf O Hf O Hf Hf O O Hf Hf O O O O Hf O O Hf O O O O Hf Hf Hf O Hf O O O O O Hf O O O O O Hf O Hf Hf O Hf O O O Hf O Hf O O O O O Hf O O O O O O Yb Yb O O O O P O P", "tags": "101000110010010110110100101010110101100011110110011011010001100101011000122122212221121222221212122211121121112211112121112121221111222221211121111111111111", "positions_angstrom": [[5.354, 7.995, 11.424], [5.356, 6.507, 5.801], [5.541, 1.591, 9.117], [4.18, 5.397, 5.64], [1.628, 4.806, 5.568], [1.114, 8.47, 7.735], [4.655, 2.391, 10.193], [4.939, 3.772, 12.304], [8.049, 5.33, 6.012], [6.78, 2.412, 8.465], [0.185, 1.507, 12.357], [6.089, 2.103, 5.949], [2.906, 4.525, 7.864], [2.92, 2.066, 12.231], [0.042, 10.028, 5.936], [8.892, 3.232, 11.572], [5.46, 6.429, 11.964], [6.75, 5.894, 5.207], [3.021, 5.576, 9.078], [6.557, 9.043, 11.796], [1.043, 8.726, 6.143], [5.368, 7.956, 9.788], [2.514, 9.02, 5.583], [9.442, 9.755, 8.269], [0.42, 1.808, 9.4], [4.476, 9.098, 7.487], [4.048, 8.575, 12.13], [7.927, 3.803, 6.521], [1.904, 10.03, 12.273], [8.487, 1.21, 6.718], [9.863, 4.218, 10.724], [1.681, 1.154, 10.181], [0.017, 8.71, 8.893], [0.205, 5.063, 11.84], [3.513, 2.834, 5.927], [1.68, 1.102, 11.814], [9.224, 1.64, 11.58], [0.571, 7.324, 5.482], [4.574, 1.642, 6.3], [4.758, 7.742, 8.321], [4.48, 2.29, 11.793], [9.545, 1.225, 10.047], [6.228, 0.346, 9.91], [5.333, 0.979, 12.249], [0.358, 5.767, 5.921], [0.424, 3.379, 9.792], [0.522, 9.165, 10.348], [5.62, 6.753, 7.383], [9.351, 6.058, 8.447], [1.731, 5.823, 10.018], [8.982, 5.032, 9.64], [4.083, 9.208, 5.906], [4.178, 5.108, 10.117], [1.539, 5.949, 11.618], [9.804, 0.37, 7.14], [9.663, 7.402, 9.23], [4.896, 7.964, 5.182], [0.142, 5.61, 7.542], [4.504, 1.344, 7.905], [7.942, 0.792, 12.008], [2.916, 5.45, 12.425], [0.369, 1.413, 7.845], [4.37, 0.25, 5.482], [4.435, 5.198, 11.717], [9.456, 5.36, 5.186], [1.34, 7.439, 12.149], [3.315, 7.041, 8.487], [0.681, 8.903, 11.942], [6.548, 0.137, 11.505], [8.207, 6.273, 7.333], [3.06, 4.377, 6.241], [7.349, 2.369, 6.929], [3.374, 9.376, 13.853], [9.952, 5.322, 22.576], [6.456, 8.129, 22.632], [8.366, 0.54, 17.581], [1.206, 9.28, 22.2], [9.954, 10.572, 22.577], [8.203, 4.03, 22.205], [7.524, 10.028, 14.486], [1.204, 7.811, 20.81], [1.203, 5.286, 20.618], [2.953, 5.323, 22.572], [4.477, 1.878, 16.868], [6.44, 10.517, 16.668], [2.954, 1.447, 21.102], [9.655, 0.77, 16.105], [8.206, 9.28, 22.205], [6.451, 2.88, 22.632], [6.453, 1.444, 21.107], [1.204, 4.031, 22.2], [8.202, 2.559, 20.818], [5.665, 4.116, 17.765], [2.955, 6.697, 21.102], [5.368, 10.117, 18.571], [4.712, 10.536, 20.619], [1.493, 1.709, 16.916], [2.955, 8.133, 22.627], [4.71, 5.287, 20.62], [4.704, 4.03, 22.202], [3.098, 4.226, 18.49], [2.878, 6.777, 18.929], [1.248, 0.442, 18.432], [8.205, 7.81, 20.816], [1.457, 3.574, 15.205], [8.67, 6.889, 14.703], [8.203, 5.283, 20.622], [2.616, 7.892, 17.07], [8.21, 7.52, 18.401], [2.915, 2.2, 15.581], [4.707, 7.811, 20.814], [9.952, 1.444, 21.105], [8.817, 8.964, 17.116], [10.571, 3.804, 17.942], [7.906, 2.461, 16.772], [6.375, 6.685, 18.967], [8.203, 10.534, 20.622], [6.183, 3.262, 15.985], [6.454, 5.321, 22.579], [4.071, 9.071, 17.616], [4.117, 6.355, 16.573], [1.464, 6.155, 16.72], [1.202, 10.536, 20.618], [10.249, 2.88, 16.29], [9.957, 8.132, 22.628], [4.443, 2.729, 18.623], [4.708, 9.28, 22.203], [1.202, 2.559, 20.811], [1.109, 5.333, 18.5], [1.258, 9.229, 17.577], [6.169, 1.476, 18.974], [10.025, 6.681, 18.987], [6.456, 6.694, 21.106], [4.705, 2.561, 20.813], [9.953, 6.695, 21.104], [6.455, 10.57, 22.581], [2.956, 10.573, 22.571], [5.113, 9.728, 14.704], [2.952, 2.883, 22.626], [2.635, 7.964, 14.972], [4.672, 5.798, 18.352], [3.062, 1.24, 19.052], [9.954, 2.882, 22.629], [6.999, 9.209, 18.79], [4.184, 3.793, 15.176], [6.096, 1.581, 14.756], [9.446, 4.573, 15.426], [9.242, 9.008, 14.98], [2.759, 5.398, 15.153], [10.058, 9.15, 13.008], [8.15, 6.123, 16.974], [7.039, 4.886, 15.136], [2.749, 0.61, 14.493], [6.288, 0.109, 15.129], [9.892, 1.043, 18.863], [8.352, 5.645, 15.526]]}, "run_times": ["melt and quench of 2 cells with the learned potential PET-MAD, 64 runs (156 atoms): 1,892 to 5,159 s each on 4 vCPUs (AMD EPYC, Intel Xeon).", "r²SCAN relaxation in VASP, 128 runs (156 atoms): 728 to 9,802 s each on 16 vCPUs (AMD EPYC, Intel Xeon).", "HSE06 single point in VASP, 4 runs (156 atoms): 1,035 to 1,265 s each on 16 vCPUs (AMD EPYC, Intel Xeon)."]}